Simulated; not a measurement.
{"material": "amorphous Sb₂₉S₃₈Se₃₃", "nominal_atomic_percent": {"S": 38.0, "Sb": 29.0, "Se": 33.0}, "how_its_cells_were_made": "A learned potential (a NEP) made 4 melts of about 100 atoms. Molecular dynamics on the forces of r²SCAN+rVV10, by our DFT code at Γ and a low cutoff, cooled them from 1200 to 300 K at 14 K/ps, under 0.3 GPa. The same functional and build, without spin, then relaxed each glass's atoms and volume at 0 K. The load was chosen to bring six trial glasses near their measured densities when a learned potential cooled them. So fast a quench leaves more disorder than a real glass has, and keeps some of its melt's bonds. The composition may really crystallise or unmix.", "cell": "Number 3 of 4. One cell's values scatter about the glass's.", "atoms_in_the_cell": {"S": 37, "Sb": 28, "Se": 32}, "structure": {"method": "A quench on DFT's forces, last relaxed in r²SCAN+rVV10 by our DFT code.", "cubic_cell_side_angstrom": 14.251, "positions_angstrom": {"S": [[4.24, 12.53, 0.15], [2.9, 1.35, 1.72], [7.1, 13.92, 6.02], [13.0, 7.24, 3.26], [12.85, 9.45, 11.13], [4.55, 13.26, 3.55], [8.69, 14.03, 9.39], [11.06, 11.77, 13.97], [6.07, 13.56, 11.79], [6.19, 5.21, 5.23], [10.32, 3.28, 0.51], [13.34, 8.01, 1.35], [2.91, 4.93, 3.79], [10.56, 1.94, 11.58], [1.07, 8.07, 12.67], [8.9, 10.2, 1.79], [7.2, 2.86, 11.02], [13.75, 2.98, 1.72], [3.07, 12.85, 10.11], [6.12, 7.49, 0.15], [3.43, 7.37, 6.52], [9.79, 5.9, 6.81], [12.54, 12.54, 12.87], [2.71, 6.9, 1.07], [11.67, 13.08, 11.04], [9.14, 11.18, 7.34], [3.35, 9.9, 3.79], [1.91, 8.81, 9.37], [0.49, 9.41, 1.47], [6.92, 10.73, 4.51], [3.44, 5.57, 7.51], [8.55, 9.81, 14.04], [3.73, 0.32, 6.68], [11.81, 9.62, 5.75], [7.03, 7.75, 7.54], [14.07, 6.49, 6.25], [9.36, 0.86, 12.84]], "Sb": [[3.74, 8.1, 13.43], [9.03, 13.03, 11.58], [1.56, 6.74, 10.72], [7.07, 6.33, 12.44], [4.47, 0.53, 13.3], [1.96, 12.02, 3.45], [5.89, 4.18, 9.37], [2.2, 3.64, 1.01], [10.87, 5.7, 0.45], [6.21, 11.86, 2.33], [13.78, 0.49, 1.78], [9.1, 2.24, 9.59], [9.49, 3.17, 2.81], [5.18, 2.02, 2.55], [13.51, 8.66, 7.31], [4.69, 6.13, 2.31], [4.14, 3.95, 5.71], [1.0, 7.57, 4.37], [5.69, 7.62, 5.49], [13.34, 2.85, 13.48], [12.27, 13.21, 4.61], [0.92, 10.35, 11.04], [5.46, 8.5, 9.26], [5.16, 0.78, 8.62], [8.7, 12.27, 5.18], [4.78, 11.52, 11.26], [5.03, 12.55, 5.92], [11.93, 10.98, 9.48]], "Se": [[10.11, 8.61, 2.73], [7.35, 8.5, 11.04], [3.72, 2.77, 9.57], [13.2, 3.86, 9.76], [12.37, 5.99, 9.43], [4.98, 4.02, 0.73], [9.71, 6.53, 12.54], [10.56, 9.66, 13.13], [1.63, 2.92, 12.82], [9.82, 9.19, 6.63], [13.89, 3.12, 7.57], [8.66, 7.09, 3.76], [6.0, 11.08, 9.02], [11.26, 14.21, 2.43], [14.0, 0.88, 8.07], [6.67, 2.64, 7.41], [4.66, 9.73, 2.04], [11.69, 0.21, 8.17], [13.06, 5.35, 13.22], [8.2, 5.44, 2.14], [10.85, 0.65, 6.02], [6.75, 0.78, 1.06], [10.18, 3.79, 6.13], [10.04, 5.82, 8.98], [2.25, 14.17, 11.72], [0.01, 11.74, 8.83], [2.13, 12.23, 0.83], [0.83, 9.88, 5.68], [0.16, 0.45, 4.29], [13.81, 11.36, 2.24], [3.93, 6.13, 11.7], [11.48, 4.1, 4.2]]}}, "density": {"method": "The volume that r²SCAN+rVV10 gave in our DFT code, after its own quench.", "known_error": "It wasn't checked against measurements of glasses with Sb or Te.", "g_per_cm3": 4.09}, "thermal_conductivity": {"method": "Calculated by the harmonic theory of Allen and Feldman, in r²SCAN+rVV10 without spin, by our plane-wave PAW DFT code. That relaxed the cell's atoms again at its volume, to 0.003 eV/Å, and found its force constants by perturbation theory, at 300 eV and Γ. They were interpolated to 4×4×4 wavevectors, with the long-ranged forces of the Born charges. A mode's diffusivity sums its couplings to the others by the heat flux, and we gave that sum's delta function a Gaussian's standard deviation of 0.44 meV, which is four spacings of the lower half of the modes. The modes have Bose–Einstein statistics, and the structure is frozen at every temperature. Anharmonicity, the long free paths of sound waves, any electrons' heat and a film's interfaces are left out.", "known_error": "It usually reads low, and it failed its check on changes. For about 35 chalcogenide glasses and films at room temperature, it gave a median of about 0.75 of the measured value, and 0.6 to 1.15 for eight in ten. Most bulk selenides read about 0.7, as did Ge₂Sb₂Te₅, the best-measured film, while one laboratory's films and two Te-rich glasses mostly read high. It followed the changes among bulk Ge–Ga–Se glasses, but among like tellurides it did worse than assuming none. Other temperatures are unchecked, and many such glasses soften or crystallise below 600 K. Those checks were on cells that learned potentials had cooled, and none has tested cells that DFT cooled.", "at_300_k_w_per_m_k": 0.138, "along_x_y_and_z_at_300_k_w_per_m_k": [0.133, 0.144, 0.139], "by_temperature_w_per_m_k": {"100 K": 0.124, "150 K": 0.132, "200 K": 0.135, "250 K": 0.137, "300 K": 0.138, "400 K": 0.139, "500 K": 0.14, "600 K": 0.14}}, "dielectric_response": {"method": "Perturbation theory in r²SCAN+rVV10 by our DFT code, on one shifted k-point, with the ions' part from the harmonic modes at Γ. One soft mode can dominate that part in a cell.", "known_error": "These weren't checked against measurements, and defect levels in a quenched cell's gap can inflate them. In 99 chalcogenide cells the electronic constant was a median 6% above that of a method in VASP, and the static one 9%.", "electronic_dielectric_constant": 7.45, "static_dielectric_constant": 15.4, "mean_born_charges_e": {"S": -1.36, "Sb": 2.8, "Se": -0.88}}, "run_times": ["r²SCAN+rVV10 relaxation, perturbation theory with a field and Allen–Feldman sums in our DFT code (97 atoms): 645 s on 16 vCPUs (Intel Xeon)."]}